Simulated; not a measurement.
{"formula": "Zr6CoGe2", "space_group": "P-62m", "property": "Bader charges", "method": {"name": "r²SCAN, with Bader's analysis of the density", "program": "our DFT code", "known_error": "In our tests on over 100 crystals, our DFT code's and VASP's mean charges of an element differed by 0.01 e in the median, and by about 0.3 e at most, in perchlorates, where our DFT code's match a calculation with all the electrons."}, "notes": ["Sites are numbered by element in the order of the structure's list, and are given only where an element's atoms differ by 0.05 e or more.", "A Bader charge is not an oxidation state: in a salt it's usually smaller, and in an alloy it also counts how the atoms share the space.", "Our own script averages the atoms' charges, and gives any maximum of the density on a bond between two like atoms of a non-metal or metalloid to those atoms.", "Electrons between the atoms, as in an electride, count as an atom's unless the density has a maximum there.", "The remaining notes are on the crystal's structure and ground state.", "r²SCAN puts the magnetic metals Cr, Fe and Co too low in energy beside many of their compounds, so one that has been made can seem unstable, most of all where that element is among its competing phases."], "caution": "The crystal's structure or ground state is in some doubt; see the notes after the results.", "values": {"mean_charges_e": {"Zr": 0.99, "Co": -2.15, "Ge": -1.9}, "charges_of_unlike_sites_e": {"Zr1": 1.02, "Zr2": 0.96}, "mean_basin_volumes_Å3": {"Zr": 17.3, "Co": 21.4, "Ge": 25.4}}, "structure": {"cell": {"a": 7.562, "c": 3.558}, "sites": [["Zr", "3f", 0.4113, 0, 0], ["Zr", "3g", 0.753, 0, 0.5], ["Co", "1a", 0, 0, 0], ["Ge", "2d", "1/3", "2/3", 0.5]], "relaxed_in": "r²SCAN", "starting_structure": "a calculated one from the Alexandria database"}, "ground_state": {"method": "r²SCAN", "program": "our DFT code", "energy_above_hull_meV_per_atom": 47, "magnetic_order": "ferromagnetic"}, "notes_on_the_results": {"notes": ["The remaining notes are on the crystal's structure and ground state.", "DFT often gives a metal weak moments that the real one lacks, so this one's may not be real."]}, "run_times": {"this_property": ["Our DFT code, r²SCAN single point with Bader charges (9 atoms, 686 k-points, spin-polarised): 3.1 min on 4 vCPUs (AMD EPYC)."]}}